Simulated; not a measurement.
{"formula": "CuFeSe2", "space_group": "P-42m", "property": "a calculation that gave no result", "of": "a magnetic insulator's quasiparticle gap, and each spin's band edges", "method": {"name": "spin-polarised G₀W₀, starting from the crystal as relaxed in r²SCAN", "program": "VASP 6.6.1", "settings": {"start": "r²SCAN"}, "in_general": "One step of many-body perturbation theory corrects each spin's band edges, in the ground state's magnetic order. Multiplets and phonons are left out, as is spin–orbit coupling unless named. Against 15 magnets' measured, mostly optical gaps, G₀W₀ from r²SCAN missed by 0.35 eV on average. From HSE06 it was near for Mn²⁺, and otherwise 0.8–1.8 eV too wide. In one more, nearly gapless in r²SCAN, both were far too narrow. VASP calculates every self-energy. Our own scripts extrapolate its results in mesh and basis, carry the basis's effect from state to state by a fit, interpolate between k-points, and add spin–orbit shifts from r²SCAN+U, or else PBEsol+U.", "caveats": ["X-rays barely tell Cu from Fe. Here Fe is on two sites in equal numbers, as Mössbauer spectra show. The structure was published in P-42c, but lies within 0.1 Å of one in P-42m with half the cell."]}, "notes": ["Its times may leave out other runs that it had begun."], "structure": {"cell": {"a": 5.54, "c": 5.595}, "sites": [["Cu", "2e", 0.5, 0, 0], ["Fe", "1a", 0, 0, 0], ["Fe", "1c", 0, 0, 0.5], ["Se", "4n", 0.2474, 0.2474, 0.2536]], "relaxed_in": "r²SCAN", "starting_structure": "a guess, made by exchanging Cu and Fe in an entry of the Crystallography Open Database"}, "notes_on_the_results": {"notes": ["In so large a cell the basis's effect is found with parallel spins, and with those r²SCAN+U left no gap."]}, "run_times": {"this_calculation": ["VASP, ground state for G₀W₀, unfinished, 2 runs (8 atoms, 2 k-points): 48 s to 5.8 min each on 16 vCPUs (Intel Xeon)."]}}